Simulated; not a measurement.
{"formula": "Hf2Ni3Al", "space_group": "P6_3/mmc", "property": "orbital make-up of the electronic states", "method": {"name": "r²SCAN, with Löwdin's projections of the states", "program": "our DFT code", "known_error": "In our tests on 61 crystals, our DFT code and VASP agreed within 0.05 eV on a centre and 1 point on a share nine times in ten, but another choice of orbitals often changes a share by 10 to 60% of itself, and typically moves a centre by 0.1 eV, or by 0.3 for an early metal's d and 0.7 for a metal's p."}, "notes": ["Our DFT code projects the states on free atoms' orbitals, made orthogonal by Löwdin's method, and our own script averages over energy, so counts and shares are approximate.", "A shell's centre is the mean energy of the middle 80% of its filled states, over all its element's atoms, and its marks are the means around their 10% and 90% points. Its count includes its share of the bonds, so a formally empty shell has one too.", "Energies are from the Fermi level, and states are counted down to −12 eV, or −17 for Hf 5d and Al 3p. A shell may have gaps between its marks, so its centre is a mean and needn't be a level. Weight in a distant band can pull a mark far out, and the centre too.", "Densities of states are of both spins, and are converged to about 5%, except beside narrow peaks and in dips. Those at the Fermi level are averaged over about 0.1 eV, so beside a steep edge they take in its tail.", "The rest of the states lies in shells that aren't named, such as most elements' outer s, or in no orbital, as between the atoms. Most metals' empty p shells aren't projected on, so their neighbours' counts and shares take in part of that weight.", "These states are calculated without spin–orbit coupling, which would split Hf 5d."], "values": {"filled_shells": {"Hf 5d": {"electrons_per_atom": 3.1, "centre_eV": -2.66, "lower_mark_eV": -5.3, "upper_mark_eV": -0.4}, "Ni 3d": {"electrons_per_atom": 8.8, "centre_eV": -2.44, "lower_mark_eV": -3.8, "upper_mark_eV": -1.2}, "Al 3p": {"electrons_per_atom": 2.6, "centre_eV": -3.45, "lower_mark_eV": -6.3, "upper_mark_eV": -0.6}}, "states_at_the_fermi_level_per_eV_per_atom": 0.78, "mean_states_per_eV_per_atom_in_ranges_from_the_fermi_level": {"−1.5 to 0 eV": 0.8, "−0.3 to 0 eV": 0.55, "0 to 0.3 eV": 0.99, "0 to 1.5 eV": 0.81}, "shares_at_the_fermi_level_percent": {"Hf 5d": 47, "Ni 3d": 36, "Al 3p": 7, "the rest": 10}, "states_at_the_fermi_level_per_eV_per_atom_of_its_element": {"Hf 5d": 1.11, "Ni 3d": 0.56, "Al 3p": 0.31}}, "structure": {"cell": {"a": 5.005, "c": 7.843}, "sites": [["Hf", "4f", "1/3", "2/3", 0.0582], ["Ni", "6h", 0.8297, 0.6594, 0.25], ["Al", "2a", 0, 0, 0]], "relaxed_in": "r²SCAN", "starting_structure": "a calculated one from the Alexandria database"}, "ground_state": {"method": "r²SCAN", "program": "our DFT code", "energy_above_hull_meV_per_atom": 59, "magnetic_order": "none"}, "notes_on_the_results": {"notes": ["Within 1.5 eV of the Fermi level the density of states, per eV and atom and averaged over about 0.1 eV, is highest (2.41) at the lower end of that range. Within 1.5 eV of the Fermi level it is lowest (0.16) at +1.35 eV."]}, "run_times": {"this_property": ["Our DFT code, r²SCAN single point with density of states (12 atoms, 320 k-points, 2,025-point k-mesh for the density of states): 24 s on 16 vCPUs (Intel Xeon)."]}}